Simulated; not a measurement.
{"material": "amorphous Hf₀.₈Ti₀.₂O₁.₇₁N₀.₁₉ on GaN", "family": "amorphous insulators on GaN and silicon carbide", "design": {"channel": "GaN", "host": "Hf", "guest": "Ti", "share": 0.2, "nitrogen": 0.1}, "what": "one cell of amorphous Hf₀.₈Ti₀.₂O₁.₇₁N₀.₁₉", "formula": "Hf28Ti7N6O61", "method": "Quenched from the melt with the learned potential PET-MAD, which also gave the vibrations, and relaxed with its cell in r²SCAN (our DFT code). The gap with vibrations is from one snapshot, so its difference from the gap at rest is noisy. A gap is at Γ. It passes over one filled level for every 20 anions, and up to as many empty ones that are spread over fewer than ten atoms. The optical permittivity is from r²SCAN in VASP.", "check_against_measurements": {"summary": "Barriers for holes were compared with 18 photoemission values from three groups, mostly of simple oxides on GaN. A change of insulator within one group's values was 0.63 eV off, against 1.03 eV for predicting no change, but among the metal oxides alone it was hardly better than predicting no change. Barriers for electrons failed the same check (1.6 eV off, no better than no change), and oxynitrides, the interface's own dipole and the other properties are unchecked.", "properties": {"barrier for holes": {"bar": "missed, with an error in a change of 0.63 eV, where 0.5 was allowed and predicting no change gives 1.03", "least_change_taken_as_resolved": "0.65 eV"}}, "failed": {"barrier for electrons": "an error in a change of 1.63 eV, against a bar of 0.50 and 1.60 for predicting no change"}}, "known_limit": "Against 12 measured cases on GaN and SiC, ten of this method's conduction edges were within about 0.8 eV, as often high as low. MgO's was about 3 eV too low, and that of an oxide of Al and Ti 1.5 eV too high. So a change in the barrier for electrons between insulators was no better than predicting none.", "caveats": ["By our own rule, a cell is partly crystallised if its cations' strongest Bragg peak is over half a perfect crystal's. Glassy ones have 0.15 to 0.4 of it, and some lie between.", "The hybrid's gaps of these glasses can miss those of real films by about 2 eV either way. Silica's is 9.9 eV against a measured 8.9 (Afanas'ev and Stesmans, 2000), and MgO's barriers on GaN are 2.3 eV for holes and 0.1 for electrons, against a measured 1.2 and 2.8 (Supardan and colleagues, 2019)."], "quench_ps": 14.1, "partly_crystallised": false, "density_g_cm3": 7.916, "optical_permittivity_zz": 4.563, "gap_ev": {"r2scan": 3.481, "hse06": 4.563, "dielectric_dependent_pbe0": 5.046, "dielectric_dependent_pbe0_with_vibrations": 4.711}, "cations": {"Hf": {"anions_around": 6.429, "median_bond_angstrom": 2.114}, "Ti": {"anions_around": 5.429, "median_bond_angstrom": 1.919}}, "largest_force_left_ev_angstrom": 0.07, "structure_from_learned_potential": {"lattice_angstrom": [[11.02, 0.0, 0.0], [0.0, 11.02, 0.0], [0.0, 0.0, 11.02]], "sites_fractional": [["Hf", 0.5621, 0.829, 0.2141], ["O", 0.7091, 0.8555, 0.3134], ["Hf", 0.1825, 0.7061, 0.8872], ["O", 0.3498, 0.4974, 0.175], ["Ti", 0.1839, 0.1736, 0.1435], ["O", 0.5559, 0.6492, 0.1662], ["O", 0.323, 0.4064, 0.7196], ["Hf", 0.9225, 0.6978, 0.6039], ["O", 0.3013, 0.9002, 0.7495], ["O", 0.9892, 0.5404, 0.6866], ["O", 0.9594, 0.2583, 0.5514], ["Hf", 0.5306, 0.1198, 0.3719], ["O", 0.2201, 0.0193, 0.2102], ["O", 0.1527, 0.1744, 0.4746], ["O", 0.4663, 0.2941, 0.3884], ["Hf", 0.4014, 0.6393, 0.063], ["Hf", 0.0651, 0.6563, 0.3495], ["Hf", 0.1684, 0.4993, 0.6569], ["Hf", 0.6637, 0.5132, 0.0789], ["Hf", 0.9322, 0.9164, 0.8098], ["O", 0.4725, 0.9466, 0.3251], ["O", 0.7784, 0.3913, 0.1717], ["O", 0.0781, 0.0165, 0.7415], ["O", 0.8894, 0.2999, 0.3384], ["Ti", 0.7797, 0.9618, 0.0256], ["O", 0.2602, 0.181, 0.7392], ["O", 0.2002, 0.387, 0.5185], ["O", 0.2396, 0.2783, 0.2655], ["O", 0.1451, 0.9364, 0.5179], ["Hf", 0.7932, 0.1898, 0.464], ["O", 0.7429, 0.9716, 0.8545], ["Ti", 0.1763, 0.5047, 0.1434], ["Hf", 0.3082, 0.2415, 0.5713], ["Hf", 0.2212, 0.0374, 0.8514], ["O", 0.3107, 0.5035, 0.9332], ["O", 0.3405, 0.2579, 0.0554], ["O", 0.6555, 0.0697, 0.5153], ["Hf", 0.2964, 0.9414, 0.395], ["Hf", 0.8792, 0.8907, 0.3198], ["O", 0.823, 0.8401, 0.6709], ["Hf", 0.963, 0.4233, 0.9177], ["O", 0.3699, 0.0904, 0.4752], ["N", 0.9238, 0.749, 0.4297], ["Hf", 0.4162, 0.3321, 0.2198], ["O", 0.5585, 0.3587, 0.1009], ["O", 0.0351, 0.2037, 0.2088], ["N", 0.3948, 0.734, 0.8983], ["O", 0.0001, 0.5528, 0.1886], ["Ti", 0.8335, 0.4903, 0.296], ["Hf", 0.8469, 0.2128, 0.1723], ["O", 0.93, 0.0485, 0.938], ["O", 0.486, 0.1499, 0.1921], ["N", 0.8398, 0.345, 0.7953], ["O", 0.4826, 0.2996, 0.8655], ["O", 0.9093, 0.0364, 0.4373], ["Hf", 0.9183, 0.6696, 0.0667], ["O", 0.1625, 0.4904, 0.3136], ["O", 0.1657, 0.1597, 0.9703], ["O", 0.9048, 0.2747, 0.008], ["Hf", 0.2213, 0.7913, 0.6148], ["Hf", 0.8801, 0.4033, 0.6335], ["O", 0.0309, 0.6061, 0.9285], ["N", 0.2027, 0.6643, 0.0791], ["O", 0.1269, 0.3881, 0.0348], ["O", 0.7799, 0.5711, 0.6018], ["O", 0.6301, 0.9016, 0.067], ["O", 0.3806, 0.8117, 0.1456], ["O", 0.4834, 0.2368, 0.6179], ["Hf", 0.6904, 0.984, 0.6767], ["O", 0.5488, 0.4848, 0.6749], ["Hf", 0.4248, 0.5557, 0.7986], ["Hf", 0.2606, 0.3275, 0.8901], ["O", 0.1961, 0.79, 0.3206], ["Hf", 0.0815, 0.3277, 0.3776], ["N", 0.2664, 0.6417, 0.7247], ["Hf", 0.0341, 0.076, 0.5707], ["O", 0.6553, 0.1578, 0.7628], ["O", 0.9581, 0.4921, 0.4227], ["O", 0.8726, 0.8224, 0.9725], ["Hf", 0.1942, 0.8416, 0.1437], ["O", 0.5516, 0.8788, 0.7192], ["O", 0.8524, 0.017, 0.1695], ["Ti", 0.5774, 0.3018, 0.7205], ["O", 0.9985, 0.7992, 0.1951], ["O", 0.4138, 0.0347, 0.9238], ["O", 0.7042, 0.146, 0.0197], ["N", 0.7128, 0.3361, 0.5633], ["O", 0.7048, 0.1701, 0.3074], ["O", 0.3549, 0.8153, 0.5053], ["O", 0.7856, 0.6238, 0.1883], ["Hf", 0.515, 0.1834, 0.0107], ["O", 0.5446, 0.557, 0.9456], ["O", 0.1586, 0.8812, 0.9569], ["Hf", 0.8171, 0.1741, 0.8647], ["O", 0.8682, 0.0749, 0.687], ["O", 0.817, 0.5365, 0.9754], ["O", 0.0497, 0.7787, 0.74], ["Ti", 0.4442, 0.8821, 0.8415], ["O", 0.6875, 0.5081, 0.3738], ["O", 0.1231, 0.6517, 0.5312], ["Ti", 0.6529, 0.4873, 0.5358], ["O", 0.1055, 0.3826, 0.7988]]}, "structure_after_r2scan": {"lattice_angstrom": [[11.077, 0.005, 0.28], [0.005, 10.995, 0.072], [0.28, 0.072, 11.018]], "sites_fractional": [["Hf", 0.5638, 0.8167, 0.2258], ["O", 0.7082, 0.8417, 0.3205], ["Hf", 0.1838, 0.7133, 0.8881], ["O", 0.3418, 0.4928, 0.1707], ["Ti", 0.1754, 0.1665, 0.1377], ["O", 0.5502, 0.6382, 0.1732], ["O", 0.3302, 0.4115, 0.7159], ["Hf", 0.9289, 0.6993, 0.6112], ["O", 0.3039, 0.8992, 0.7443], ["O", 0.9914, 0.5378, 0.6957], ["O", 0.9588, 0.2593, 0.5436], ["Hf", 0.5304, 0.1204, 0.3757], ["O", 0.23, 0.0178, 0.2097], ["O", 0.1584, 0.1793, 0.4772], ["O", 0.436, 0.29, 0.3926], ["Hf", 0.4022, 0.6393, 0.0665], ["Hf", 0.0636, 0.6612, 0.352], ["Hf", 0.174, 0.5013, 0.6632], ["Hf", 0.6605, 0.5119, 0.0794], ["Hf", 0.9326, 0.9187, 0.8122], ["O", 0.4815, 0.9502, 0.3252], ["O", 0.7723, 0.3911, 0.1776], ["O", 0.0801, 0.021, 0.7382], ["O", 0.9069, 0.2949, 0.3231], ["Ti", 0.7722, 0.961, 0.0278], ["O", 0.2707, 0.1843, 0.7349], ["O", 0.2006, 0.3922, 0.522], ["O", 0.2142, 0.2814, 0.2572], ["O", 0.1498, 0.9376, 0.5165], ["Hf", 0.7967, 0.1928, 0.4589], ["O", 0.741, 0.9717, 0.8573], ["Ti", 0.1703, 0.5038, 0.1413], ["Hf", 0.3165, 0.245, 0.559], ["Hf", 0.2215, 0.0416, 0.8402], ["O", 0.3145, 0.4994, 0.9352], ["O", 0.34, 0.2531, 0.0571], ["O", 0.6621, 0.07, 0.5155], ["Hf", 0.2994, 0.9403, 0.3865], ["Hf", 0.8754, 0.8894, 0.3225], ["O", 0.8308, 0.8441, 0.6749], ["Hf", 0.9622, 0.426, 0.9114], ["O", 0.369, 0.0811, 0.4794], ["N", 0.924, 0.753, 0.4371], ["Hf", 0.4023, 0.3274, 0.2172], ["O", 0.5523, 0.3595, 0.1012], ["O", 0.0224, 0.1574, 0.1766], ["N", 0.3924, 0.7349, 0.8993], ["O", 0.9937, 0.5545, 0.1956], ["Ti", 0.835, 0.49, 0.291], ["Hf", 0.844, 0.2086, 0.1661], ["O", 0.9252, 0.0515, 0.9378], ["O", 0.4849, 0.1529, 0.1977], ["N", 0.8487, 0.3447, 0.7915], ["O", 0.4785, 0.2956, 0.8641], ["O", 0.9117, 0.0368, 0.4355], ["Hf", 0.9177, 0.671, 0.0682], ["O", 0.1599, 0.4987, 0.3162], ["O", 0.1719, 0.1616, 0.9628], ["O", 0.8979, 0.2791, 0.0039], ["Hf", 0.2243, 0.7912, 0.6119], ["Hf", 0.8848, 0.4076, 0.6275], ["O", 0.0366, 0.6074, 0.9333], ["N", 0.2025, 0.6657, 0.0808], ["O", 0.1217, 0.3866, 0.0382], ["O", 0.7856, 0.5763, 0.6089], ["O", 0.6286, 0.8903, 0.076], ["O", 0.3817, 0.8072, 0.1553], ["O", 0.4894, 0.2316, 0.6111], ["Hf", 0.6973, 0.9855, 0.6785], ["O", 0.5522, 0.4848, 0.6773], ["Hf", 0.4264, 0.5583, 0.8009], ["Hf", 0.2666, 0.3251, 0.888], ["O", 0.1887, 0.7949, 0.3209], ["Hf", 0.0838, 0.3395, 0.39], ["N", 0.2698, 0.6451, 0.7256], ["Hf", 0.0351, 0.0756, 0.5658], ["O", 0.6575, 0.1599, 0.7623], ["O", 0.9528, 0.4886, 0.4302], ["O", 0.8727, 0.8239, 0.9754], ["Hf", 0.1972, 0.8431, 0.1434], ["O", 0.5593, 0.8768, 0.7179], ["O", 0.832, 0.0134, 0.1728], ["Ti", 0.575, 0.2992, 0.7145], ["O", 0.996, 0.8, 0.1968], ["O", 0.4158, 0.0324, 0.9208], ["O", 0.6982, 0.1451, 0.0205], ["N", 0.718, 0.3402, 0.5637], ["O", 0.7019, 0.1831, 0.3111], ["O", 0.3539, 0.8058, 0.4899], ["O", 0.7805, 0.6237, 0.1864], ["Hf", 0.5109, 0.1793, 0.0101], ["O", 0.5455, 0.5611, 0.9472], ["O", 0.1616, 0.886, 0.9592], ["Hf", 0.8155, 0.1761, 0.8623], ["O", 0.8719, 0.0775, 0.6887], ["O", 0.8194, 0.5391, 0.9755], ["O", 0.0533, 0.782, 0.7453], ["Ti", 0.442, 0.8826, 0.8359], ["O", 0.6913, 0.5191, 0.3798], ["O", 0.1202, 0.6552, 0.5348], ["Ti", 0.6622, 0.4959, 0.5414], ["O", 0.115, 0.3829, 0.8025]]}, "run_times": ["r²SCAN and HSE06 on the channel's crystal in our DFT code (4 atoms): 11 s on 16 vCPUs (Intel Xeon).", "melt, quench and vibrations of the glass with PET-MAD, 6 runs (102 atoms): 1,681 to 1,885 s each on 4 vCPUs (AMD EPYC).", "r²SCAN relaxation of the glass in our DFT code, 6 runs (102 atoms): 253 to 744 s each on 16 vCPUs (AMD EPYC, Intel Xeon).", "levels of the glass in our DFT code, once with HSE06 and twice with dielectric-dependent PBE0, 6 runs (102 atoms): 489 to 1,122 s each on 16 vCPUs (AMD EPYC, Intel Xeon).", "melt and quench of the insulator on the channel with PET-MAD, 10 runs (281 atoms): 656 to 2,277 s each on 16 vCPUs (AMD EPYC, Intel Xeon).", "r²SCAN relaxation of the stack in our DFT code, 10 runs (371 atoms): 408 to 993 s each on 16 vCPUs (AMD EPYC, Intel Xeon)."]}